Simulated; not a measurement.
{"formula": "HfTiPd2Sn2", "space_group": "Pm", "property": "effective masses", "method": {"name": "r²SCAN without spin–orbit coupling or phonons, as the bare bands' conductivity masses, averaged over each edge's carriers at 300 K", "program": "The DFT code and BoltzTraP2 26.3.1", "known_error": "In our tests against HSE06 with spin–orbit coupling, r²SCAN's mean masses were 8% off for the electrons of 12 semiconductors and 13% off for the holes of nine, which were mostly too light."}, "notes": ["A carrier's mass is the harmonic mean over directions.", "The distance to the next band is the least at one k-point, among the states within 0.1 eV of the edge.", "Coordinates of k are in the reciprocal axes of the conventional cell.", "The remaining notes are on the crystal's structure and ground state.", "In an intermetallic compound, boride, carbide or silicide of a transition metal, the gap in r²SCAN can be too wide as well as too narrow."], "structure": {"cell": {"a": 8.839, "b": 4.422, "c": 13.256, "beta": 109.47}, "sites": [["Hf", "1a", 0, 0, 0], ["Hf", "1a", 0.2501, 0, 0.4982], ["Hf", "1a", 0.501, 0, 0], ["Hf", "1b", 0.1241, 0.5, 0.748], ["Ti", "1a", 0.7483, 0, 0.4971], ["Ti", "1b", 0.3759, 0.5, 0.2499], ["Ti", "1b", 0.6243, 0.5, 0.7471], ["Ti", "1b", 0.8748, 0.5, 0.25], ["Pd", "1a", 0.1864, 0, 0.8739], ["Pd", "1a", 0.4391, 0, 0.3722], ["Pd", "1a", 0.6873, 0, 0.8714], ["Pd", "1a", 0.9342, 0, 0.373], ["Pd", "1b", 0.0632, 0.5, 0.1283], ["Pd", "1b", 0.3157, 0.5, 0.6237], ["Pd", "1b", 0.5658, 0.5, 0.1279], ["Pd", "1b", 0.8083, 0.5, 0.6211], ["Sn", "1a", 0.1255, 0, 0.2506], ["Sn", "1a", 0.3783, 0, 0.7488], ["Sn", "1a", 0.6261, 0, 0.2508], ["Sn", "1a", 0.8693, 0, 0.7449], ["Sn", "1b", 0.2517, 0.5, 0.0028], ["Sn", "1b", 0.5021, 0.5, 0.4963], ["Sn", "1b", 0.7501, 0.5, 0.9988], ["Sn", "1b", 0.9952, 0.5, 0.4968]], "relaxed_in": "r²SCAN", "starting_structure": "a calculated one from the Open Quantum Materials Database"}, "values": {"electron_mass_mₑ": 0.81, "electron_masses_by_direction_mₑ": {"normal to the ab plane": 0.73, "along b": 0.86, "along a": 0.86}, "electron_density_of_states_mass_mₑ": 1.7, "effective_density_of_conduction_states_at_300_K_per_cm3": 5.6e+19, "conduction_bottom_at": "zone-boundary point k = (0, 0.5, 0.5)", "distance_to_the_next_conduction_band_eV": 0.0, "hole_mass_mₑ": 0.95, "hole_masses_by_direction_mₑ": {"at 15° from a": 0.93, "along b": 0.96, "at 15° from the normal to the ab plane": 0.97}, "hole_density_of_states_mass_mₑ": 3.1, "effective_density_of_valence_states_at_300_K_per_cm3": 1.4e+20, "valence_top_at": "Γ", "distance_to_the_next_valence_band_eV": 0.0}, "ground_state": {"method": "r²SCAN", "program": "dft", "energy_above_hull_meV_per_atom": 6, "magnetic_order": "none"}, "notes_on_the_results": {"notes": ["Two bands meet at the conduction bottom, to within 5 meV.", "Three bands meet at the valence top, to within 5 meV."]}, "run_times": {"this_property": ["r²SCAN single point with band energies, 6 runs (24 atoms, 48 k-points): from 36 s (bands at 39 k-points) to 4.0 min (bands at 320 k-points) on 16 vCPUs (AMD EPYC), summing to 17 min.", "BoltzTraP2, band interpolation and Boltzmann transport (24 atoms, 11 bands, 815 irreducible k-points): 33 s on 4 vCPUs (AMD EPYC).", "Together these used 4.5 vCPU-hours."]}}